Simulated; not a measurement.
{"material": "amorphous SiO₂/largely crystalline HfO₂ with an oxide layer of 75% Mo and 25% Ta", "family": "dipole layers between amorphous silica and largely crystalline hafnia", "design": {"dopant": "Ta", "codopant": "Mo", "share": 75}, "added_cations_1e14_per_cm2": {"Mo": 5.44, "Ta": 1.81}, "method": "Learned potentials made this structure. NEP89 quenched the two films, and PET-MAD relaxed them, and then, with every mass set to 25 u, melted the middle of the stack at 5000 K, held it at 3200 K for 4.5 ps, cooled it to 1400 K in 9 ps and then to 100 K, and relaxed it. r²SCAN at 500 eV (PAW, Γ point, dipole correction) then relaxed it for up to 12 steps, towards 0.12 eV/Å. Atoms tagged 0 stayed where the potentials put them, and those tagged 2 moved as one body. The undoped stacks' and crystalline oxides' values were calculated beforehand in the DFT code, with the same PAW files. A threshold shift is the vacuum step of a blank, which is the same stack with a layer of HfO₂, less this stack's.", "check_against_measurements": "This method missed its check: for six elements, differences between mean shifts were 0.32 V off, where 0.25 was allowed and predicting no change gives 0.44. That supports a large change's direction, and not its size. The other quantities are unchecked. No measured shift was compared for Mo.", "limits": "There is no silicon channel, gate metal or fixed charge, and the layer was put at the interface by hand. The potentials have no explicit long-range electrostatics. PET-MAD's energies favour large dipoles more than r²SCAN's do, so it probably exaggerates differences between layers. The slab's free faces can set its gap. The melt's height is fixed by an assumed volume for each oxide, which the added thickness mostly repeats.", "note": "This is one small glass. Its step scatters from glass to glass by 0.6 to 1.2 V, depending on the layer, so only the mean of many is a prediction. A state's shares are as the DFT code divides it among the atoms, and another division would give other shares.", "zero_of_the_shifts": "The blank only adds HfO₂ to HfO₂, which should shift nothing, yet its vacuum step lies 0.26 ± 0.05 V from that of the stack with no layer, for an unknown cause. So the zero of these shifts is unsure by about that much, and those from the blank were mostly more negative than the measured ones.", "threshold_shift_of_all_cells_V": {"mean": -0.42, "standard_error": 0.08, "cells": 127, "mean_from_the_stack_with_no_layer": -0.156}, "r2SCAN": {"vacuum_step_hafnia_less_silica_eV": -0.626, "slab_gap_eV": 1.716, "highest_filled_state_shares": {"Si": 0.0, "O": 0.95, "Hf": 0.05, "Mo": 0.0, "Ta": 0.0}, "lowest_empty_state_shares": {"Si": 0.01, "O": 0.37, "Hf": 0.0, "Mo": 0.6, "Ta": 0.02}, "threshold_shift_V": -1.515, "largest_force_left_eV_per_angstrom": 0.09, "dopants": {"Mo": {"effective_coordination_number": 3.88, "oxygen_bond_angstrom": 1.776, "share_of_its_oxygens_on_Si": 0.29, "share_of_its_oxygens_on_Hf": 0.21}, "Ta": {"effective_coordination_number": 4.76, "oxygen_bond_angstrom": 1.906, "share_of_its_oxygens_on_Si": 0.11, "share_of_its_oxygens_on_Hf": 0.33}}, "Si_O_Si_bridges": 44, "oxygens_on_one_Si": 8, "O_O_bonds": 0}, "structure_from_the_learned_potentials": {"cell_angstrom": [10.5, 10.5, 31.0], "elements": "Si Si O O O Si O Si Si O O Si O O Si O O O O O O Si O O Si Si Si Si O O O Si O O O O Si O Si O O O O O Si O O O Si O O Si O Si O O Si O O O Si O Si O O O O O Si O Si O Hf O Hf O O O O O O O O O Hf Hf Hf Hf O O O O O O O Hf Hf Hf O O O O O Hf Hf O O O O Hf O Hf O O O Hf O Hf Hf O Hf O O Hf O O O O Hf Hf Hf O Hf O O O O O Hf O Hf O O O Mo O O O O O O O O O O O O O O Mo O Mo O O O O Mo O O O Ta Mo Mo Ta O", "tags": "1101001110111000010010110100001001100010000000110111110001011111001110111111111111212121212221121122212222212222121221221212122121211121211112221111111111111111111111111111111", "positions_angstrom": [[8.136, 5.251, 13.42], [5.747, 7.53, 9.735], [6.332, 1.3, 5.406], [3.201, 4.682, 11.86], [5.314, 8.679, 8.614], [4.929, 1.329, 6.26], [3.159, 0.016, 12.562], [7.36, 3.838, 10.734], [0.5, 8.159, 11.796], [9.841, 3.925, 7.133], [5.707, 3.97, 10.913], [8.625, 1.179, 11.85], [0.804, 3.847, 11.58], [1.359, 10.039, 5.653], [8.41, 9.022, 7.6], [3.289, 8.158, 5.833], [5.456, 6.79, 6.629], [7.942, 4.918, 11.826], [3.045, 9.826, 7.846], [9.927, 9.384, 7.171], [4.47, 6.627, 10.218], [8.284, 3.799, 7.595], [2.01, 1.441, 10.734], [7.914, 2.204, 16.72], [10.483, 0.13, 6.298], [5.434, 6.06, 14.383], [7.74, 1.018, 6.18], [6.879, 6.454, 7.324], [4.402, 2.863, 6.34], [0.426, 1.409, 7.168], [10.049, 1.524, 11.204], [3.821, 6.833, 6.612], [3.861, 0.31, 5.57], [4.38, 2.417, 12.645], [9.29, 5.4, 21.488], [8.003, 7.577, 6.995], [0.567, 2.962, 7.559], [3.082, 6.84, 8.091], [0.746, 2.462, 10.68], [7.867, 2.301, 7.167], [8.279, 9.181, 9.192], [9.19, 0.723, 5.427], [6.716, 6.516, 8.943], [3.444, 5.372, 5.986], [4.472, 10.071, 8.619], [1.948, 3.514, 6.985], [2.435, 1.746, 14.352], [3.948, 10.308, 10.139], [2.856, 9.693, 6.216], [5.131, 4.803, 13.423], [7.653, 2.389, 11.432], [3.427, 5.807, 9.237], [6.683, 8.093, 10.94], [3.732, 1.214, 13.496], [8.104, 3.951, 9.187], [0.556, 2.949, 9.178], [3.469, 4.04, 6.935], [0.159, 8.774, 13.287], [7.447, 10.14, 6.962], [8.96, 0.763, 13.422], [4.618, 3.956, 12.161], [1.522, 9.207, 11.019], [1.728, 5.188, 11.386], [9.333, 3.996, 18.161], [3.98, 4.497, 8.44], [5.157, 0.792, 7.794], [1.976, 5.453, 9.822], [7.947, 10.333, 11.334], [2.6, 10.455, 11.05], [7.414, 4.981, 6.899], [8.129, 8.853, 10.737], [9.517, 8.081, 11.112], [7.637, 6.724, 21.488], [4.788, 0.346, 14.408], [7.663, 1.403, 21.504], [2.424, 5.357, 21.721], [5.866, 2.631, 21.943], [7.639, 8.28, 20.107], [9.208, 0.139, 21.214], [1.969, 1.159, 17.197], [6.01, 5.386, 21.679], [6.086, 0.148, 21.244], [2.401, 9.59, 25.585], [5.832, 7.932, 21.868], [2.399, 2.906, 24.06], [2.456, 3.948, 20.2], [5.898, 8.154, 24.065], [9.64, 9.04, 19.939], [4.149, 6.751, 23.579], [9.471, 2.614, 21.928], [9.4, 9.586, 25.59], [7.648, 9.273, 23.773], [2.398, 1.529, 25.532], [9.474, 7.913, 21.865], [3.997, 10.346, 19.888], [4.151, 0.24, 25.157], [2.421, 9.156, 20.402], [9.588, 3.849, 20.154], [2.399, 6.78, 25.535], [0.649, 9.273, 23.77], [0.652, 6.752, 23.578], [9.138, 10.317, 18.327], [0.649, 4.023, 23.767], [5.899, 2.906, 24.06], [7.65, 0.239, 25.158], [2.397, 4.338, 25.586], [7.648, 6.753, 23.579], [7.45, 5.539, 19.629], [4.148, 1.502, 23.576], [7.65, 5.489, 25.158], [0.652, 1.501, 23.574], [9.399, 2.905, 24.059], [0.741, 5.079, 19.911], [5.9, 4.334, 25.589], [4.185, 2.634, 19.998], [4.149, 5.49, 25.16], [7.65, 1.501, 23.575], [5.693, 9.119, 19.893], [0.65, 5.489, 25.157], [9.4, 6.776, 25.532], [0.663, 1.223, 21.409], [4.15, 4.024, 23.772], [2.418, 7.872, 21.97], [9.399, 8.155, 24.064], [2.414, 0.112, 21.836], [4.152, 9.276, 23.768], [9.399, 1.525, 25.528], [0.812, 10.299, 19.917], [2.4, 8.156, 24.062], [4.16, 1.236, 21.413], [0.65, 0.24, 25.156], [4.064, 7.855, 19.931], [4.183, 6.501, 21.462], [2.407, 2.639, 21.869], [5.899, 9.584, 25.594], [1.729, 6.7, 14.694], [9.4, 4.336, 25.587], [6.365, 10.437, 18.385], [5.834, 3.911, 20.251], [2.545, 9.295, 15.149], [0.655, 6.454, 21.437], [5.9, 1.524, 25.527], [7.65, 4.024, 23.77], [5.896, 6.775, 25.535], [7.662, 6.598, 18.139], [2.911, 4.141, 17.864], [1.167, 6.646, 11.897], [7.7, 5.466, 16.738], [6.256, 7.605, 18.055], [9.163, 7.488, 18.244], [8.326, 4.028, 14.461], [10.258, 5.404, 16.035], [0.078, 2.856, 15.898], [9.566, 6.086, 13.454], [5.771, 3.882, 18.104], [0.796, 7.819, 19.946], [9.758, 8.171, 15.589], [4.419, 2.806, 15.931], [4.179, 5.128, 19.965], [0.054, 6.693, 14.898], [7.021, 6.257, 14.075], [9.117, 9.573, 14.291], [4.786, 8.999, 16.562], [7.874, 9.962, 15.684], [4.716, 7.513, 14.105], [0.702, 2.588, 19.949], [1.209, 1.457, 15.733], [8.002, 8.716, 13.389], [4.908, 5.618, 15.874], [7.665, 2.8, 20.046], [7.765, 0.401, 17.319], [4.217, 9.123, 14.992], [4.432, 4.138, 16.975], [8.911, 3.818, 16.386], [0.109, 0.141, 15.43]]}, "structure_after_r2SCAN": {"cell_angstrom": [10.5, 10.5, 31.0], "elements": "Si Si O O O Si O Si Si O O Si O O Si O O O O O O Si O O Si Si Si Si O O O Si O O O O Si O Si O O O O O Si O O O Si O O Si O Si O O Si O O O Si O Si O O O O O Si O Si O Hf O Hf O O O O O O O O O Hf Hf Hf Hf O O O O O O O Hf Hf Hf O O O O O Hf Hf O O O O Hf O Hf O O O Hf O Hf Hf O Hf O O Hf O O O O Hf Hf Hf O Hf O O O O O Hf O Hf O O O Mo O O O O O O O O O O O O O O Mo O Mo O O O O Mo O O O Ta Mo Mo Ta O", "tags": "1101001110111000010010110100001001100010000000110111110001011111001110111111111111212121212221121122212222212222121221221212122121211121211112221111111111111111111111111111111", "positions_angstrom": [[8.622, 5.213, 13.472], [5.787, 7.553, 9.748], [6.332, 1.3, 5.406], [3.345, 4.738, 11.884], [5.314, 8.679, 8.614], [4.929, 1.329, 6.26], [3.328, 0.198, 12.571], [7.543, 3.862, 10.8], [0.639, 8.224, 11.772], [9.841, 3.925, 7.133], [5.938, 4.2, 11.018], [8.741, 1.189, 11.871], [0.933, 3.883, 11.603], [1.359, 10.039, 5.653], [8.41, 9.022, 7.6], [3.289, 8.158, 5.833], [5.456, 6.79, 6.629], [8.347, 4.794, 11.897], [3.045, 9.826, 7.846], [9.927, 9.384, 7.171], [4.495, 6.658, 10.216], [8.284, 3.799, 7.595], [2.122, 1.535, 10.72], [8.804, 2.429, 16.926], [10.483, 0.13, 6.298], [5.876, 6.124, 14.467], [7.74, 1.018, 6.18], [6.879, 6.454, 7.324], [4.402, 2.863, 6.34], [0.426, 1.409, 7.168], [10.146, 1.563, 11.201], [3.821, 6.833, 6.612], [3.861, 0.31, 5.57], [4.696, 2.553, 12.625], [10.281, 5.661, 21.508], [8.003, 7.577, 6.995], [0.567, 2.962, 7.559], [3.082, 6.84, 8.091], [0.831, 2.514, 10.684], [7.867, 2.301, 7.167], [8.279, 9.181, 9.192], [9.19, 0.723, 5.427], [6.716, 6.516, 8.943], [3.444, 5.372, 5.986], [4.472, 10.071, 8.619], [1.948, 3.514, 6.985], [3.048, 1.856, 14.533], [4.02, 10.354, 10.14], [2.856, 9.693, 6.216], [5.232, 5.008, 13.5], [7.722, 2.363, 11.436], [3.47, 5.821, 9.235], [6.758, 8.094, 10.948], [4.133, 1.295, 13.455], [8.104, 3.951, 9.187], [0.556, 2.949, 9.178], [3.469, 4.04, 6.935], [0.372, 8.784, 13.29], [7.447, 10.14, 6.962], [9.157, 0.808, 13.427], [4.813, 4.129, 12.227], [1.638, 9.323, 11.049], [1.863, 5.22, 11.402], [10.254, 4.338, 18.237], [3.98, 4.497, 8.44], [5.157, 0.792, 7.794], [2.044, 5.41, 9.824], [8.064, 10.324, 11.386], [2.712, 10.568, 11.088], [7.414, 4.981, 6.899], [8.211, 8.861, 10.749], [9.637, 8.14, 11.107], [8.657, 6.971, 21.591], [5.308, 0.395, 14.165], [8.698, 1.691, 21.623], [3.456, 5.613, 21.831], [6.916, 2.905, 22.051], [8.67, 8.518, 20.196], [10.212, 0.404, 21.289], [2.413, 1.086, 17.282], [7.038, 5.64, 21.802], [7.121, 0.414, 21.423], [3.449, 9.846, 25.697], [6.87, 8.198, 21.98], [3.447, 3.161, 24.172], [3.486, 4.186, 20.325], [6.946, 8.41, 24.178], [10.674, 9.289, 20.046], [5.197, 7.007, 23.692], [10.511, 2.88, 22.027], [10.448, 9.842, 25.702], [8.697, 9.529, 23.885], [3.446, 1.785, 25.644], [10.513, 8.166, 21.964], [5.035, 10.603, 20.04], [5.199, 0.496, 25.269], [3.452, 9.419, 20.526], [10.636, 4.092, 20.22], [3.447, 7.036, 25.647], [1.697, 9.529, 23.882], [1.7, 7.008, 23.691], [10.093, 10.49, 18.377], [1.697, 4.279, 23.879], [6.947, 3.162, 24.172], [8.698, 0.495, 25.27], [3.445, 4.594, 25.698], [8.696, 7.009, 23.691], [8.31, 5.877, 19.671], [5.196, 1.758, 23.688], [8.698, 5.745, 25.271], [1.7, 1.757, 23.686], [10.448, 3.161, 24.172], [1.779, 5.323, 20.022], [6.949, 4.59, 25.701], [5.229, 2.879, 20.133], [5.197, 5.745, 25.273], [8.699, 1.757, 23.687], [6.726, 9.384, 20.094], [1.698, 5.745, 25.27], [10.448, 7.032, 25.645], [1.689, 1.477, 21.527], [5.198, 4.28, 23.884], [3.456, 8.123, 22.076], [10.448, 8.411, 24.176], [3.438, 0.364, 21.955], [5.2, 9.532, 23.88], [10.447, 1.781, 25.64], [1.829, 10.549, 20.048], [3.448, 8.412, 24.175], [5.198, 1.494, 21.55], [1.698, 0.496, 25.268], [5.118, 8.11, 20.05], [5.209, 6.746, 21.574], [3.434, 2.883, 21.982], [6.947, 9.839, 25.706], [2.194, 7.095, 14.482], [10.448, 4.592, 25.699], [7.328, 10.824, 18.653], [6.861, 4.174, 20.352], [3.187, 9.502, 15.357], [1.687, 6.709, 21.54], [6.948, 1.78, 25.639], [8.698, 4.28, 23.882], [6.945, 7.031, 25.647], [8.646, 6.932, 18.212], [3.818, 4.182, 18.074], [1.354, 6.732, 11.82], [8.568, 5.769, 16.809], [7.362, 8.083, 18.041], [10.221, 7.671, 18.356], [8.933, 4.095, 14.595], [11.014, 5.555, 15.866], [0.808, 3.013, 15.996], [9.964, 6.166, 13.442], [6.723, 4.055, 18.188], [1.835, 8.068, 20.056], [10.148, 8.277, 15.606], [5.306, 2.798, 16.138], [5.203, 5.383, 20.064], [0.544, 6.927, 14.769], [7.426, 6.164, 14.03], [9.39, 9.686, 14.38], [5.538, 9.405, 16.63], [8.394, 10.161, 15.858], [5.269, 7.639, 14.321], [1.729, 2.823, 20.046], [1.739, 1.493, 15.804], [8.208, 8.809, 13.581], [5.566, 5.656, 16.0], [8.7, 3.084, 20.148], [8.658, 0.633, 17.491], [4.849, 9.31, 15.106], [5.308, 4.165, 17.135], [9.693, 4.09, 16.503], [0.533, 0.31, 15.33]]}, "run_times": ["melt and quench of 2 cells with the learned potential PET-MAD, 64 runs (175 atoms): 2,414 to 6,155 s each on 4 vCPUs (AMD EPYC, Intel Xeon).", "r²SCAN relaxation, 128 runs (175 atoms): 132 to 1,248 s each on 16 vCPUs (AMD EPYC, Intel Xeon).", "HSE06 single point, 4 runs (175 atoms): 655 to 1,782 s each on 16 vCPUs (AMD EPYC, Intel Xeon)."]}